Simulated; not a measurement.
{"formula": "LaTaON2", "space_group": "Fmmm", "property": "quasiparticle band gap", "method": {"name": "G₀W₀ from r²SCAN, without phonons or spin–orbit coupling, but for the values that name the coupling", "program": "dft", "known_error": "In our tests on 47 oxides of early transition metals, G₀W₀ from r²SCAN was nearly always too wide: by 0.3 eV on average against ten band gaps, and by 1.2 against 37 edges of absorption. With Ti, V or Cr that is probably partly because our basis is incomplete."}, "notes": ["For the gap with spin–orbit coupling, each band edge is moved as the coupling moves it in r²SCAN.", "The DFT code gives the quasiparticle levels, and our own scripts extrapolate them in plane waves and k-points and interpolate them onto a denser mesh of k-points.", "Coordinates of k are in the reciprocal axes of the conventional cell."], "caution": "Some of these results are doubtful; see the notes after them.", "structure": {"cell": {"a": 7.911, "b": 8.031, "c": 8.268}, "sites": [["La", "8i", 0, 0, 0.2459], ["Ta", "8e", 0.25, 0.25, 0], ["O", "8h", 0, 0.3103, 0], ["N", "8f", 0.25, 0.25, 0.25], ["N", "8g", 0.1901, 0, 0]], "relaxed_in": "r²SCAN", "starting_structure": "a calculated one from the Materials Project"}, "values": {"band_gap_eV": 1.59, "gap_type": "indirect, but nearly direct", "valence_top_at": "zone-boundary point k = (1, 0, 0)", "conduction_bottom_at": "near k = (0.5, 0, 0)", "least_direct_gap_eV": 1.63, "least_direct_gap_at": "near k = (0.5, 0, 0)", "numerical_error_eV": 0.09, "quasiparticle_weight_at_valence_top": 0.75, "quasiparticle_weight_at_conduction_bottom": 0.79, "gap_between_the_same_states_in_r²SCAN_eV": 1.09, "gap_between_the_same_states_with_bare_exchange_eV": 7.6, "band_gap_with_spin_orbit_eV": 1.56, "conduction_bottom_with_spin_orbit_at": "Γ", "least_direct_gap_with_spin_orbit_eV": 1.59}, "measured": ["Measured on LaTaN2O (alloy, Imma): band gap 2.0 eV (optical measurement).", "Measured on LaTaON2 (C2/m): band gap 1.99 eV (powder, diffuse reflectance).", "Measured on LaTaON2 (perovskite): optical gap 2.0 eV (powder, from absorption onset wavelength, diffuse reflectance).", "Measured on LaTaON2 (phase not stated): optical gap 2.0 eV (powder, diffuse reflectance onset)."], "ground_state": {"method": "r²SCAN", "program": "dft", "energy_above_hull_meV_per_atom": 50, "band_gap_eV": 0.99, "band_gap_with_spin_orbit_eV": 0.99, "magnetic_order": "none"}, "notes_on_the_results": {"notes": ["Other k-points, in another valley or along a flat band, lie so near an edge in energy that whether the gap is direct is too close to tell. Taken at face value, the valence band is 0.04 eV lower at Γ than at the zone-boundary point k = (1, 0, 0), and the conduction band is 0.02 eV higher at Γ than at a point near k = (0.5, 0, 0).", "In r²SCAN the valence-band top is at Γ, where G₀W₀'s band is too near its own top to tell which is higher.", "In r²SCAN the conduction-band bottom is at the zone-boundary point k = (0, 1, 0), where G₀W₀'s band is too near its own bottom to tell which is lower.", "On 96 k-points, with the screening and the empty bands cut off at 100 eV, G₀W₀'s gap is an unconverged 1.38 eV. Extrapolating the mesh, from 48 and 96 points, changes that by 0.00 eV. Extrapolating the basis, by runs with harder PAW files and cutoffs of up to 260 eV on a coarser mesh, and by a remainder that is fitted to higher cutoffs in small cells, changes it by +0.21 eV. An edge lies between the mesh's points, where the correction is interpolated. The numerical error is about ±0.09 eV, mostly from interpolating between the mesh's k-points.", "Spin–orbit coupling changes r²SCAN's gap by under 0.02 eV.", "The remaining notes are on the crystal's structure and ground state.", "The crystal's relaxation began in space group C2/m with 10 atoms in the primitive cell, and ended within 0.03 Å of the higher symmetry of space group Fmmm.", "The crystal lies 50 meV per atom above another structure of this formula, one from OQMD in space group P1."]}, "run_times": {"this_property": ["G₀W₀@r²SCAN quasiparticle energies with their ground state, 5 runs (10 atoms): from 9 s (4 k-points, 338 bands, 100 eV screening cutoff) to 61 s (4 k-points, 1,304 bands, 260 eV screening cutoff) on 4 vCPUs (AMD EPYC), summing to 2.7 min.", "G₀W₀@r²SCAN quasiparticle energies with their ground state (10 atoms, 96 k-points, 338 bands, 100 eV screening cutoff): 45 s on 16 vCPUs (AMD EPYC).", "r²SCAN single point with band energies (10 atoms, 4×4×4 k-mesh, bands at 39 k-points): 11 s on 4 vCPUs (AMD EPYC).", "r²SCAN+SOC single point with band energies (10 atoms, 4×4×4 k-mesh, with a search for the band edges over many further k-points): 9 s on 16 vCPUs (AMD EPYC).", "Together these used 26 vCPU-minutes."]}}